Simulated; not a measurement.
{"formula": "Ti3FeC", "space_group": "Cmcm", "property": "magnetocrystalline anisotropy and orbital moments", "method": {"name": "r²SCAN with spin–orbit coupling, in the projected form, by second variation, summed by tetrahedra", "program": "dft", "known_error": "On 20 ferromagnetic metals in our tests, given their measured structures and orders, it had the measured easy direction for 16 and the anisotropy constant within a factor of two for 10, but another order can reverse its sign. r²SCAN has no unique form for spins that can tilt. On 60 random magnets with small cells, in the DFT code but with smearing, older PAW data and coarser k-meshes, the spin–orbit part in its multicollinear form, which we trust less, differed from the projected form's by a median of 21%, and had the other sign for 6. In the projected form, second variation came within 10% of self-consistent runs for 56 of the 58 of those that had both."}, "notes": ["The anisotropy is for 0 K, and includes the dipolar energy. We haven't tested the orbital moments against measurements.", "An element's sites are numbered as they come in the structure.", "The remaining notes are on the crystal's structure and ground state.", "r²SCAN puts the magnetic metals Cr, Fe and Co too low in energy beside many of their compounds, so one that has been made can seem unstable, most of all where that element is among its competing phases.", "A non-collinear magnetic order, of which none was calculated, may be lower.", "r²SCAN can give a metal moments that are too large, or that the real one lacks, and can choose the wrong order."], "caution": "The crystal's structure or ground state is in some doubt; see the notes after the results.", "structure": {"cell": {"a": 3.039, "b": 10.86, "c": 8.146}, "sites": [["Ti", "4c", 0, 0.0518, 0.25], ["Ti", "8f", 0, 0.3697, 0.0476], ["Fe", "4c", 0, 0.7415, 0.25], ["C", "4a", 0, 0, 0]], "relaxed_in": "r²SCAN", "starting_structure": "a guess, made by putting other elements into a known structure and scaling its cell"}, "values": {"anisotropy_constant_MJ_per_m3": 0.1, "anisotropy_energy_meV_per_magnetic_atom": 0.042, "easy_axis": "c", "hard_axis": "[0.61 1 0]", "direction_is_clear_of_the_k_point_error": true, "orbital_moments_μB": {"spins along c": {"Ti2": -0.002, "Fe": 0.042}, "spins along [1 −0.05 0]": {"Ti2": -0.007, "Fe": 0.044}}}, "ground_state": {"method": "r²SCAN", "program": "dft", "energy_above_hull_meV_per_atom": 142, "magnetic_order": "antiferromagnetic"}, "notes_on_the_results": {"notes": ["In the calculated order, spins are opposed in all of the Fe–Fe pairs at 3.04 Å and in half at 4.35 Å. The real crystal's pattern can be another.", "Spin–orbit coupling is added to the collinear state by second variation. In r²SCAN the spin moments within atomic spheres are Ti2 ±0.17, Fe ±2.20 μB.", "The easiest direction is c. Spins along [1 −0.05 0] cost 0.042 meV per magnetic atom more, and along [0.61 1 0], the hardest, 0.253. The barrier between the first two is K = 0.100 MJ/m³, to within about 0.005 from the k-points and how they are summed. The order has less symmetry than the crystal, and this is for the domain whose spins are reversed by the shortest step along [1 −1 0] and kept by that along [110].", "In meV per magnetic atom, the energy along [1 −0.05 0] less that along c is made of +0.043 from spin–orbit coupling in second variation with smearing, −0.004 from removing the smearing and +0.003 from the dipolar fields between the atoms (without a sample's shape). Half the change in each element's spin–orbit energy is Ti +0.002, Fe +0.041, C +0.000. That splits what two elements cause together equally between them, and would add up to the first part if second order were exact.", "Orbital moments are means over a site's atoms, projected on orthogonalised (Löwdin) atomic orbitals, in second variation, and positive where parallel to the atom's spin.", "The dipolar part is summed over the spin density of the run without spin–orbit coupling. It leaves out each atom's field on itself, taking an atom to be all the points that lie nearest to it. With touching spheres as the atoms, it would be −0.0034 meV per magnetic atom, in place of +0.0029.", "In its projected form, r²SCAN sees the spin density only along the direction that is being tested, so a tilt of the spins away from that direction has no exchange field.", "The finest k-mesh has 1,280 points. The directions' energies are summed on it by tetrahedra, which have no smearing but converge more slowly with the k-mesh. The density, the spin and orbital moments and the elements' shares have a Gaussian smearing of 0.1 eV. The PAW data and the cutoff, of 561 eV, are the defaults of the DFT code.", "The remaining notes are on the crystal's structure and ground state.", "In its magnetic order, a distortion strains the crystal by up to 0.5% and shifts atoms by up to 0.03 Å, which is averaged out in the structure that is given."]}, "run_times": {"this_property": ["r²SCAN single point (20 atoms, 160 k-points, spin-polarised): 75 s on 8 vCPUs (Intel Xeon).", "NumPy and SciPy, dipolar sum over the spin density: 11 s on 8 vCPUs (Intel Xeon).", "r²SCAN single point with force-theorem magnetic anisotropy, continued from the converged state, 2 runs (20 atoms, 160 k-points, spin-polarised): 5.6 min and 19 min (1,280-point k-mesh for the non-self-consistent bands) on 8 vCPUs (Intel Xeon).", "Together these used 3.4 vCPU-hours."]}}